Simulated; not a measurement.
{"formula": "Ce2Zn6Ge3", "space_group": "P-62m", "property": "orbital make-up of the electronic states", "method": {"name": "r²SCAN, with Löwdin's projections of the states", "program": "our DFT code", "known_error": "In our tests on 61 crystals, our DFT code and VASP agreed within 0.05 eV on a centre and 1 point on a share nine times in ten, but another choice of orbitals often changes a share by 10 to 60% of itself, and typically moves a centre by 0.1 eV, or by 0.3 for an early metal's d and 0.7 for a metal's p."}, "notes": ["Our DFT code projects the states on free atoms' orbitals, made orthogonal by Löwdin's method, and our own script averages over energy, so counts and shares are approximate.", "A shell's centre is the mean energy of the middle 80% of its filled states, over all its element's atoms, and its marks are the means around their 10% and 90% points. Its count includes its share of the bonds, so a formally empty shell has one too.", "In our tests against measurement (in arXiv:1505.05245 and arXiv:2007.11150), r²SCAN put the d states of Zn and Cd 1.6 to 3.2 eV too high.", "Energies are from the Fermi level, and states are counted down to −12 eV, or −17 for Ce 5d, Zn 3d, Ge 4s and Ge 4p. A shell may have gaps between its marks, so its centre is a mean and needn't be a level. Weight in a distant band can pull a mark far out, and the centre too.", "Densities of states are of both spins, and are converged to about 5%, except beside narrow peaks and in dips. Those at the Fermi level are averaged over about 0.1 eV, so beside a steep edge they take in its tail.", "The rest of the states lies in shells that aren't named, such as most elements' outer s, or in no orbital, as between the atoms. Most metals' empty p shells aren't projected on, so their neighbours' counts and shares take in part of that weight.", "The d shell of Ce is wide enough to take in part of the neighbours' states, so its weight in the filled states and at the Fermi level can be too high.", "These states are calculated without spin–orbit coupling, which would split Ce 4f.", "The remaining notes are on the crystal's structure and ground state.", "r²SCAN leaves the 4f electron of trivalent Ce at the Fermi level, which can make an insulator a metal. A partly filled 4f shell has several states in r²SCAN, and a calculation can end in one that is up to 0.1 eV per atom above the lowest.", "r²SCAN can give a metal moments that are too large, or that the real one lacks, and can choose the wrong order."], "caution": "The crystal's structure or ground state is in some doubt; see the notes after the results.", "values": {"filled_shells": {"Ce 5d": {"electrons_per_atom": 2.5, "centre_eV": -2.92, "lower_mark_eV": -8.2, "upper_mark_eV": -0.7}, "Ce 4f": {"electrons_per_atom": 1.2, "centre_eV": -0.46, "lower_mark_eV": -1.8, "upper_mark_eV": -0.2}, "Zn 3d": {"electrons_per_atom": 10.0, "centre_eV": -8.02, "lower_mark_eV": -8.5, "upper_mark_eV": -7.6}, "Ge 4s": {"electrons_per_atom": 1.5, "centre_eV": -9.28, "lower_mark_eV": -10.7, "upper_mark_eV": -4.7}, "Ge 4p": {"electrons_per_atom": 3.6, "centre_eV": -3.26, "lower_mark_eV": -6.7, "upper_mark_eV": -1.3}}, "states_at_the_fermi_level_per_eV_per_atom": 0.16, "mean_states_per_eV_per_atom_in_ranges_from_the_fermi_level": {"−1.5 to 0 eV": 0.38, "−0.3 to 0 eV": 0.35, "0 to 0.3 eV": 0.2, "0 to 1.5 eV": 1.2}, "shares_at_the_fermi_level_percent": {"Ce 5d": 29, "Ce 4f": 25, "Ge 4p": 11, "Ge 4s": 2, "Zn 3d": 1, "the rest": 32}, "states_at_the_fermi_level_per_eV_per_atom_of_its_element": {"Ce 5d": 0.25, "Ce 4f": 0.21, "Zn 3d": 0.003, "Ge 4s": 0.01, "Ge 4p": 0.064}}, "structure": {"cell": {"a": 7.628, "c": 4.102}, "sites": [["Ce", "2c", "1/3", "2/3", 0], ["Zn", "3f", 0.1884, 0, 0], ["Zn", "3g", 0.7127, 0, 0.5], ["Ge", "3g", 0.3802, 0, 0.5]], "relaxed_in": "r²SCAN", "starting_structure": "a measured one from the Crystallography Open Database"}, "ground_state": {"method": "r²SCAN", "program": "our DFT code", "energy_above_hull_meV_per_atom": 0, "magnetic_order": "antiferromagnetic", "kind_of_order_is_decided_in_this_method": false}, "notes_on_the_results": {"notes": ["Within 1.5 eV of the Fermi level the density of states, per eV and atom and averaged over about 0.1 eV, is highest (3.37) at the upper end of that range. Within 1.5 eV of the Fermi level it is lowest (0.15) at −0.05 eV.", "The remaining notes are on the crystal's structure and ground state.", "The magnetic order is undecided, since the states that were compared may fill their orbitals differently.", "In its magnetic order, a distortion strains the crystal by up to 0.2%, which is averaged out in the structure that is given."]}, "run_times": {"this_property": ["Our DFT code, r²SCAN single point with density of states (22 atoms, 6×6×6 k-mesh, 10×10×10 k-mesh for the density of states, spin-polarised): 7.9 min on 16 vCPUs (AMD EPYC)."]}}